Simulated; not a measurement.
{"formula": "KBa4Bi3O", "space_group": "I4/mcm", "property": "effective masses", "method": {"name": "r²SCAN+rVV10 without spin–orbit coupling or phonons, as the bare bands' conductivity masses, averaged over each edge's carriers at 300 K", "program": "The DFT code and BoltzTraP2 26.3.1"}, "notes": ["A carrier's mass is the harmonic mean over directions.", "The distance to the next band is the least at one k-point, among the states within 0.1 eV of the edge.", "Spin–orbit coupling on its heavy atoms can change the masses markedly.", "Coordinates of k are in the reciprocal axes of the conventional cell.", "The remaining notes are on the crystal's structure and ground state.", "Without spin–orbit coupling, the gap in r²SCAN+rVV10 of a compound of Pb, Bi or Po can be far wider than the real one, as it is in PbTe and Bi₂Te₃.", "With spin–orbit coupling a gap in r²SCAN+rVV10 is usually too narrow, so it needn't be nearer the real one than the gap without."], "caution": "Some of these results are doubtful; see the notes after them.", "structure": {"cell": {"a": 8.984, "c": 16.712}, "sites": [["K", "4c", 0, 0, 0], ["Ba", "16l", 0.1563, 0.6563, 0.1555], ["Bi", "4a", 0, 0, 0.25], ["Bi", "8h", 0.3794, 0.8794, 0], ["O", "4b", 0, 0.5, 0.25]], "relaxed_in": "r²SCAN+rVV10", "starting_structure": "a measured one from the Crystallography Open Database"}, "values": {"electron_mass_mₑ": 0.77, "electron_masses_by_direction_mₑ": {"in the ab plane": 0.55, "along c": 4.0}, "electron_density_of_states_mass_mₑ": 4.8, "effective_density_of_conduction_states_at_300_K_per_cm3": 2.6e+20, "conduction_bottom_at": "near k = (0.27, 0.27, 0)", "distance_to_the_next_conduction_band_eV": 0.0, "hole_mass_mₑ": 3.1, "hole_masses_by_direction_mₑ": {"in the ab plane": 2.3, "along c": 14}, "hole_density_of_states_mass_mₑ": 3.5, "effective_density_of_valence_states_at_300_K_per_cm3": 1.6e+20, "valence_top_at": "Γ", "distance_to_the_next_valence_band_eV": 0.1}, "ground_state": {"method": "r²SCAN+rVV10", "program": "dft", "energy_above_hull_meV_per_atom": 0, "magnetic_order": "none"}, "notes_on_the_results": {"on_the_method": {"known_error": "We have no test on bands as narrow as its holes', whose masses depend strongly on the functional, and whose real carriers often hop as small polarons."}}, "run_times": {"this_property": ["r²SCAN+rVV10 single point with band energies, 6 runs (18 atoms, 16 k-points): from 9 s (bands at 12 k-points) to 86 s (bands at 320 k-points) on 16 vCPUs (AMD EPYC), summing to 4.9 min.", "BoltzTraP2, band interpolation and Boltzmann transport (18 atoms, 7 bands, 570 irreducible k-points): 7 s on 4 vCPUs (AMD EPYC).", "Together these used 79 vCPU-minutes."]}}